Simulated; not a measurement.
{"material": "amorphous SiO₂/largely crystalline HfO₂ with an oxide layer of 75% Be and 25% Y", "family": "dipole layers between amorphous silica and largely crystalline hafnia", "design": {"dopant": "Be", "codopant": "Y", "share": 25}, "added_cations_1e14_per_cm2": {"Be": 5.44, "Y": 1.81}, "method": "Learned potentials made this structure. NEP89 quenched the two films, and PET-MAD relaxed them, and then, with every mass set to 25 u, melted the middle of the stack at 5000 K, held it at 3200 K for 4.5 ps, cooled it to 1400 K in 9 ps and then to 100 K, and relaxed it. r²SCAN at 500 eV (PAW, Γ point, dipole correction) then relaxed it for up to 12 steps, towards 0.12 eV/Å. Atoms tagged 0 stayed where the potentials put them, and those tagged 2 moved as one body. The undoped stacks' and crystalline oxides' values were calculated beforehand in the DFT code, with the same PAW files. A threshold shift is the vacuum step of a blank, which is the same stack with a layer of HfO₂, less this stack's.", "check_against_measurements": "This method missed its check: for six elements, differences between mean shifts were 0.32 V off, where 0.25 was allowed and predicting no change gives 0.44. That supports a large change's direction, and not its size. The other quantities are unchecked. No measured shift was compared for Be. Measured with Y alone, in other stacks: −0.14 V for 0.1 nm of its oxide, and −0.22 V for 0.7 nm (Zheng et al., IEEE Transactions on Electron Devices, 2022).", "limits": "There is no silicon channel, gate metal or fixed charge, and the layer was put at the interface by hand. The potentials have no explicit long-range electrostatics. PET-MAD's energies favour large dipoles more than r²SCAN's do, so it probably exaggerates differences between layers. The slab's free faces can set its gap. The melt's height is fixed by an assumed volume for each oxide, which the added thickness mostly repeats.", "note": "This is one small glass. Its step scatters from glass to glass by 0.6 to 1.2 V, depending on the layer, so only the mean of many is a prediction. A state's shares are as the DFT code divides it among the atoms, and another division would give other shares.", "zero_of_the_shifts": "The blank only adds HfO₂ to HfO₂, which should shift nothing, yet its vacuum step lies 0.26 ± 0.05 V from that of the stack with no layer, for an unknown cause. So the zero of these shifts is unsure by about that much, and those from the blank were mostly more negative than the measured ones. This layer's mean shift is negative from the blank and positive from the stack with no layer, so the calculation doesn't show which way it moves a threshold.", "threshold_shift_of_all_cells_V": {"mean": -0.084, "standard_error": 0.073, "cells": 128, "mean_from_the_stack_with_no_layer": 0.18}, "r2SCAN": {"vacuum_step_hafnia_less_silica_eV": -1.412, "slab_gap_eV": 4.221, "highest_filled_state_shares": {"O": 0.95, "Si": 0.04, "Hf": 0.0, "Be": 0.01, "Y": 0.01}, "lowest_empty_state_shares": {"O": 0.44, "Si": 0.0, "Hf": 0.52, "Be": 0.01, "Y": 0.03}, "threshold_shift_V": 0.146, "largest_force_left_eV_per_angstrom": 0.113, "dopants": {"Be": {"effective_coordination_number": 3.24, "oxygen_bond_angstrom": 1.604, "share_of_its_oxygens_on_Si": 0.41, "share_of_its_oxygens_on_Hf": 0.59}, "Y": {"effective_coordination_number": 5.2, "oxygen_bond_angstrom": 2.262, "share_of_its_oxygens_on_Si": 0.45, "share_of_its_oxygens_on_Hf": 0.45}}, "Si_O_Si_bridges": 44, "oxygens_on_one_Si": 8, "O_O_bonds": 0}, "structure_from_the_learned_potentials": {"cell_angstrom": [10.5, 10.5, 28.0], "elements": "O O Si O O O O O O Si Si O Si Si Si O O O Si O O O Si O O O Si Si O O Si O O O Si O Si O O Si O O O O O Si O Si O Si Si O O Si Si Si O O O O O Si O O O O Si Si O O O O Hf O O Hf Hf O O Hf O O O Hf O O O O O O O O O Hf O O O Hf Hf O O Hf O Hf O O Hf O Hf O Hf O O O Hf O Hf Hf O O O O O Hf Hf O Hf Hf Hf Hf O O O O O O Hf O O O O Hf O O O Be Be O Be Be O Be O Y Be O O O O O Y", "tags": "01111011100000101111101111100001011011100010001001100011011011101101010121122121111122211211222211222111122221212111122222112112111111221122222211111111111111111", "positions_angstrom": [[4.499, 5.243, 8.022], [1.814, 2.323, 9.752], [6.572, 5.098, 11.835], [3.599, 7.588, 13.638], [2.16, 8.212, 11.295], [5.368, 9.921, 7.852], [6.362, 6.45, 12.756], [7.805, 10.225, 11.163], [10.25, 6.167, 10.516], [0.792, 3.009, 8.673], [7.914, 2.068, 6.398], [8.447, 5.785, 8.532], [2.76, 0.124, 5.658], [0.438, 2.083, 5.888], [8.714, 6.285, 10.033], [2.792, 8.955, 5.244], [3.761, 4.646, 13.08], [8.269, 7.84, 10.222], [0.018, 5.491, 11.994], [8.019, 5.337, 11.146], [10.251, 9.267, 11.343], [0.823, 3.657, 5.503], [3.631, 8.403, 10.673], [6.028, 1.101, 9.826], [8.382, 8.29, 12.86], [7.984, 2.339, 11.048], [1.562, 1.73, 11.252], [3.788, 9.513, 8.046], [1.086, 4.467, 7.954], [6.609, 2.054, 5.393], [2.963, 7.455, 6.075], [4.093, 7.035, 9.981], [4.731, 3.863, 5.768], [6.36, 3.846, 12.768], [4.408, 5.494, 9.62], [4.02, 1.155, 5.239], [2.79, 4.428, 11.806], [1.198, 9.062, 13.563], [4.738, 8.931, 11.745], [8.201, 5.135, 7.075], [9.337, 1.757, 5.645], [6.716, 5.608, 6.506], [10.468, 1.595, 11.469], [8.079, 3.522, 7.102], [2.84, 0.066, 7.277], [6.01, 0.874, 8.268], [5.715, 5.104, 10.452], [5.057, 2.26, 5.926], [9.622, 5.495, 6.304], [9.496, 2.816, 11.008], [6.944, 1.091, 11.158], [3.342, 8.028, 7.552], [1.396, 0.926, 5.198], [5.08, 5.308, 6.493], [1.232, 9.35, 11.965], [7.215, 7.481, 13.678], [7.493, 1.018, 7.589], [2.039, 0.253, 11.66], [2.328, 2.861, 12.204], [1.676, 6.366, 6.092], [3.284, 4.526, 10.284], [4.662, 8.778, 13.339], [9.892, 3.203, 9.474], [4.261, 6.503, 5.695], [3.509, 9.595, 9.608], [10.097, 6.256, 13.299], [0.707, 5.04, 6.442], [8.677, 8.912, 11.374], [0.707, 1.94, 7.47], [9.977, 3.96, 12.029], [5.08, 1.998, 7.539], [5.975, 1.245, 12.388], [9.063, 4.682, 21.263], [5.501, 10.311, 19.153], [6.098, 8.624, 14.044], [3.812, 2.096, 22.369], [7.312, 2.096, 22.371], [5.534, 2.346, 19.005], [5.561, 6.045, 22.744], [2.317, 8.868, 17.46], [2.215, 10.206, 19.16], [0.398, 9.671, 17.464], [2.114, 7.906, 15.676], [4.599, 0.899, 15.32], [0.308, 8.819, 20.987], [9.064, 3.24, 22.793], [3.811, 8.818, 20.984], [3.765, 4.893, 17.106], [10.082, 7.117, 16.918], [3.816, 6.096, 20.785], [9.053, 9.398, 15.531], [7.941, 6.849, 14.97], [7.306, 8.817, 20.986], [9.056, 9.931, 21.27], [7.31, 6.098, 20.785], [9.057, 0.796, 22.743], [2.03, 4.81, 19.042], [0.172, 6.133, 18.596], [5.559, 9.935, 21.273], [7.316, 3.568, 20.977], [2.061, 3.238, 22.787], [0.216, 0.848, 18.597], [9.093, 2.2, 19.006], [5.648, 3.737, 17.539], [8.907, 4.983, 19.049], [0.312, 6.099, 20.784], [5.564, 4.684, 21.262], [5.56, 0.8, 22.75], [0.308, 7.342, 22.373], [9.002, 10.152, 19.154], [3.81, 7.342, 22.373], [7.374, 4.66, 16.739], [9.056, 8.486, 22.798], [5.429, 5.034, 19.073], [8.943, 3.516, 17.501], [4.302, 7.747, 17.795], [8.868, 8.63, 17.657], [0.31, 2.095, 22.367], [2.059, 6.043, 22.74], [3.814, 3.567, 20.975], [2.06, 0.796, 22.74], [0.308, 0.848, 20.784], [1.625, 5.46, 12.036], [7.188, 1.0, 18.787], [7.306, 7.342, 22.374], [7.175, 7.245, 17.796], [2.112, 3.667, 17.09], [2.059, 9.93, 21.268], [8.222, 0.632, 15.797], [3.656, 6.132, 18.759], [7.405, 10.14, 17.279], [4.355, 2.372, 14.042], [1.892, 2.017, 18.18], [3.662, 10.352, 16.928], [3.818, 0.848, 20.786], [2.06, 8.485, 22.796], [3.888, 1.0, 18.642], [9.194, 7.446, 19.264], [7.307, 0.848, 20.787], [0.312, 3.568, 20.973], [5.557, 8.489, 22.802], [2.064, 4.682, 21.262], [9.06, 6.045, 22.742], [5.562, 3.242, 22.788], [4.212, 2.337, 16.85], [7.135, 6.102, 16.106], [5.62, 2.551, 13.045], [0.252, 4.458, 17.175], [3.17, 3.331, 13.888], [7.905, 6.488, 19.19], [1.895, 7.312, 18.656], [5.692, 7.34, 17.204], [7.227, 2.272, 17.135], [3.709, 5.895, 14.944], [2.526, 8.647, 14.33], [9.771, 1.757, 16.587], [6.469, 0.862, 14.964], [2.375, 3.87, 15.124], [5.585, 6.399, 15.958], [3.783, 9.898, 14.182], [10.242, 7.709, 14.769]]}, "structure_after_r2SCAN": {"cell_angstrom": [10.5, 10.5, 28.0], "elements": "O O Si O O O O O O Si Si O Si Si Si O O O Si O O O Si O O O Si Si O O Si O O O Si O Si O O Si O O O O O Si O Si O Si Si O O Si Si Si O O O O O Si O O O O Si Si O O O O Hf O O Hf Hf O O Hf O O O Hf O O O O O O O O O Hf O O O Hf Hf O O Hf O Hf O O Hf O Hf O Hf O O O Hf O Hf Hf O O O O O Hf Hf O Hf Hf Hf Hf O O O O O O Hf O O O O Hf O O O Be Be O Be Be O Be O Y Be O O O O O Y", "tags": "01111011100000101111101111100001011011100010001001100011011011101101010121122121111122211211222211222111122221212111122222112112111111221122222211111111111111111", "positions_angstrom": [[4.499, 5.243, 8.022], [1.804, 2.296, 9.752], [6.544, 5.084, 11.843], [3.571, 7.585, 13.682], [2.139, 8.202, 11.306], [5.368, 9.921, 7.852], [6.338, 6.417, 12.792], [7.794, 10.215, 11.198], [10.214, 6.178, 10.552], [0.792, 3.009, 8.673], [7.914, 2.068, 6.398], [8.447, 5.785, 8.532], [2.76, 0.124, 5.658], [0.438, 2.083, 5.888], [8.686, 6.279, 10.043], [2.792, 8.955, 5.244], [3.709, 4.655, 13.125], [8.237, 7.834, 10.238], [-0.004, 5.488, 12.017], [7.988, 5.327, 11.15], [10.225, 9.248, 11.385], [0.823, 3.657, 5.503], [3.609, 8.397, 10.68], [6.025, 1.092, 9.831], [8.35, 8.255, 12.883], [7.979, 2.321, 11.05], [1.554, 1.716, 11.259], [3.788, 9.513, 8.046], [1.086, 4.467, 7.954], [6.609, 2.054, 5.393], [2.963, 7.455, 6.075], [4.076, 7.031, 9.987], [4.731, 3.863, 5.768], [6.317, 3.823, 12.764], [4.392, 5.493, 9.623], [4.02, 1.155, 5.239], [2.778, 4.411, 11.82], [1.175, 9.041, 13.594], [4.703, 8.918, 11.773], [8.201, 5.135, 7.075], [9.337, 1.757, 5.645], [6.716, 5.608, 6.506], [10.46, 1.612, 11.495], [8.079, 3.522, 7.102], [2.84, 0.066, 7.277], [6.01, 0.874, 8.268], [5.695, 5.107, 10.46], [5.057, 2.26, 5.926], [9.622, 5.495, 6.304], [9.486, 2.822, 11.019], [6.931, 1.08, 11.17], [3.342, 8.028, 7.552], [1.396, 0.926, 5.198], [5.08, 5.308, 6.493], [1.211, 9.329, 11.995], [7.176, 7.46, 13.708], [7.493, 1.018, 7.589], [2.008, 0.237, 11.691], [2.326, 2.843, 12.204], [1.676, 6.366, 6.092], [3.284, 4.513, 10.298], [4.627, 8.781, 13.37], [9.902, 3.216, 9.492], [4.261, 6.503, 5.695], [3.496, 9.589, 9.61], [10.117, 6.25, 13.341], [0.707, 5.04, 6.442], [8.65, 8.892, 11.401], [0.707, 1.94, 7.47], [9.921, 3.967, 12.058], [5.08, 1.998, 7.539], [5.973, 1.226, 12.413], [9.01, 4.671, 21.341], [5.455, 10.296, 19.221], [6.064, 8.606, 14.069], [3.759, 2.084, 22.446], [7.259, 2.085, 22.448], [5.488, 2.336, 19.07], [5.508, 6.033, 22.821], [2.268, 8.857, 17.525], [2.182, 10.179, 19.229], [0.357, 9.66, 17.53], [2.08, 7.885, 15.722], [4.522, 0.909, 15.376], [0.255, 8.807, 21.065], [9.011, 3.229, 22.87], [3.758, 8.806, 21.062], [3.71, 4.904, 17.17], [10.05, 7.106, 16.981], [3.762, 6.085, 20.863], [9.005, 9.404, 15.591], [7.9, 6.84, 15.013], [7.253, 8.805, 21.063], [9.003, 9.919, 21.348], [7.256, 6.087, 20.863], [9.004, 0.785, 22.821], [1.985, 4.799, 19.119], [0.128, 6.121, 18.659], [5.506, 9.923, 21.351], [7.263, 3.556, 21.055], [2.007, 3.226, 22.864], [0.156, 0.845, 18.654], [9.033, 2.203, 19.103], [5.598, 3.73, 17.613], [8.845, 4.976, 19.12], [0.259, 6.087, 20.861], [5.511, 4.673, 21.34], [5.507, 0.788, 22.827], [0.255, 7.33, 22.451], [8.96, 10.136, 19.231], [3.757, 7.331, 22.451], [7.321, 4.654, 16.81], [9.002, 8.475, 22.875], [5.374, 5.02, 19.146], [8.895, 3.507, 17.59], [4.262, 7.732, 17.875], [8.826, 8.619, 17.731], [0.257, 2.083, 22.445], [2.006, 6.031, 22.817], [3.761, 3.555, 21.053], [2.007, 0.784, 22.818], [0.254, 0.836, 20.862], [1.598, 5.426, 12.005], [7.146, 0.99, 18.864], [7.253, 7.33, 22.452], [7.135, 7.228, 17.855], [2.078, 3.647, 17.161], [2.006, 9.918, 21.346], [8.173, 0.634, 15.858], [3.6, 6.123, 18.835], [7.388, 10.137, 17.352], [4.331, 2.374, 14.078], [1.843, 2.01, 18.265], [3.605, 10.345, 16.99], [3.764, 0.836, 20.864], [2.006, 8.474, 22.874], [3.84, 0.977, 18.715], [9.149, 7.433, 19.336], [7.254, 0.836, 20.864], [0.259, 3.556, 21.051], [5.504, 8.478, 22.88], [2.01, 4.67, 21.34], [9.007, 6.033, 22.819], [5.509, 3.231, 22.866], [4.147, 2.341, 16.924], [7.094, 6.099, 16.168], [5.587, 2.527, 13.064], [0.208, 4.433, 17.256], [3.158, 3.352, 13.943], [7.866, 6.467, 19.256], [1.844, 7.295, 18.712], [5.65, 7.336, 17.276], [7.193, 2.261, 17.212], [3.67, 5.912, 15.018], [2.492, 8.621, 14.374], [9.737, 1.708, 16.721], [6.39, 0.849, 15.067], [2.349, 3.844, 15.188], [5.546, 6.41, 16.016], [3.75, 9.899, 14.218], [10.189, 7.71, 14.824]]}, "run_times": ["melt and quench of 2 cells with the learned potential PET-MAD, 64 runs (161 atoms): 2,073 to 7,025 s each on 4 vCPUs (AMD EPYC, Intel Xeon).", "r²SCAN relaxation, 128 runs (161 atoms): 112 to 794 s each on 16 vCPUs (AMD EPYC, Intel Xeon).", "HSE06 single point, 4 runs (161 atoms): 350 to 705 s each on 16 vCPUs (AMD EPYC, Intel Xeon)."]}